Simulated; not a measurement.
{"formula": "WRe3Be8", "space_group": "P3m1", "property": "relaxed structure and formation energy", "method": {"name": "r²SCAN", "program": "our DFT code", "known_error": "On alloys and other crystals with few anions or none in our tests, it missed measured formation enthalpies by 0.05 eV per atom and volumes by 1.5% on average. Its competing phases and elements may have used any of our builds. Put on one zero, their energies agreed within 0.13 meV per atom in nine of ten, but about one magnetic run in fifty ended in another state."}, "notes": ["A learned potential took the relaxation's first steps, and DFT finished it. No distortion of lower symmetry was looked for, except any that an order of spins or orbitals brings, so the crystal may be unstable against one.", "The values with spin–orbit coupling rest on a further run, with no atom moved. All the others leave it out. In our tests on six compounds, our DFT code and VASP differed by 0.01 eV per atom on average in the coupling's effect on the formation energy.", "The hull is built from a list of measured and predicted phases of these elements, in the same method. Most of those were relaxed by a learned potential and then loosely by DFT, which in a few left the potential's cell as it was.", "In our tests the cohesive energies of 22 transition metals missed by 0.4 eV per atom on average, and a compound carries its elements' errors in proportion.", "The states at the Fermi level are averaged over about 0.1 eV.", "A label such as Re1 counts that element's sites, in the structure's order.", "The formation energy is relative to bcc W, hcp Re and hcp Be.", "Our list of phases has no other structure of this formula, so none was compared."], "structure": {"cell": {"a": 4.373, "c": 7.156}, "sites": [["W", "1a", 0, 0, 0], ["Re", "1a", 0, 0, 0.3767], ["Re", "1b", "1/3", "2/3", 0.4998], ["Re", "1b", "1/3", "2/3", 0.8769], ["Be", "1c", "2/3", "1/3", 0.4401], ["Be", "1c", "2/3", "1/3", 0.9377], ["Be", "3d", 0.4972, 0.5028, 0.1907], ["Be", "3d", 0.836, 0.164, 0.6864]], "relaxed_in": "r²SCAN", "before_relaxation": {"source": "a guess, made by putting other elements into another crystal's structure, and relaxing or resizing it with learned potentials", "space_group": "P3m1", "cell": {"a": 4.365, "c": 7.137}, "sites": [["W", "1a", 0, 0, 0], ["Re", "1a", 0, 0, 0.3759], ["Re", "1b", "1/3", "2/3", 0.4994], ["Re", "1b", "1/3", "2/3", 0.876], ["Be", "1c", "2/3", "1/3", 0.4401], ["Be", "1c", "2/3", "1/3", 0.937], ["Be", "3d", 0.4974, 0.5026, 0.1902], ["Be", "3d", 0.8359, 0.1641, 0.6862]]}}, "values": {"formation_energy_eV_per_atom": -0.403, "energy_above_hull_meV_per_atom": 0, "cohesive_energy_eV_per_atom": 5.48, "band_gap_eV": 0.0, "states_at_fermi_level_per_eV_per_atom": 0.24, "unenhanced_sommerfeld_coefficient_mJ_per_K2_per_mol_of_atoms": 0.56, "density_g_per_cm3": 11.41, "volume_Å3_per_atom": 9.88, "magnetic_order": "none", "formation_energy_with_spin_orbit_eV_per_atom": -0.392, "band_gap_with_spin_orbit_eV": 0.0, "states_at_fermi_level_with_spin_orbit_per_eV_per_atom": 0.25, "dimensions_of_bonding": 3, "is_polar": true, "nearest_neighbours_Å": {"Be–Be": 2.15, "Re–Be": 2.54, "W–Be": 2.56}, "neighbours": {"W": "12 Be (3 at 2.56, 3 at 2.57 and 6 at 2.58 Å) and 4 Re (3 at 2.67 and 1 at 2.70 Å)", "Re1": "12 Be (3 at 2.54, 6 at 2.56 and 3 at 2.57 Å), 3 Re at 2.67 Å and 1 W at 2.70 Å", "Re2": "12 Be (3 at 2.54 and 9 at 2.56 Å) and 4 Re (3 at 2.67 and 1 at 2.70 Å)", "Re3": "12 Be (3 at 2.56, 3 at 2.57 and 6 at 2.58 Å), 3 W at 2.67 Å and 1 Re at 2.70 Å", "Be1": "6 Be (3 at 2.18 and 3 at 2.20 Å) and 6 Re (3 at 2.56 and 3 at 2.57 Å) [icosahedron]", "Be2": "6 Be (3 at 2.21 and 3 at 2.22 Å), 3 Re at 2.56 Å and 3 W at 2.56 Å [icosahedron]", "Be3": "6 Be (2 at 2.15, 1 at 2.20 and 3 at 2.22 Å), 4 Re (1 at 2.54, 2 at 2.56 and 1 at 2.57 Å) and 2 W at 2.58 Å [icosahedron]", "Be4": "6 Be at 2.15 to 2.22 Å, 5 Re (1 at 2.54, 2 at 2.56 and 2 at 2.58 Å) and 1 W at 2.57 Å [icosahedron]"}, "lowest_mixture_of_other_formulas": [{"formula": "ReBe2", "space_group": "P6_3/mmc", "share_of_atoms": 0.5, "formation_energy_eV_per_atom": -0.408, "structure_is_from": "the Materials Project"}, {"formula": "WReBe4", "space_group": "F-43m", "share_of_atoms": 0.5, "formation_energy_eV_per_atom": -0.396, "structure_is_from": "Alexandria"}], "energy_above_that_mixture_meV_per_atom": -1}, "notes_on_the_results": {"notes": ["The relaxed crystal is itself among the listed phases, one built by analogy with a form of TaRe₃Be₈.", "No lower state came from starting with parallel or opposed spins."]}, "run_times": {"relaxation_and_ground_state": ["The learned potential PET-MAD, first guess at the structure, which DFT may not use (12 atoms): 19 s on 4 vCPUs (AMD EPYC).", "Our DFT code, r²SCAN single point, 9 runs (12 atoms): from 5 s (320 k-points, light settings) to 7 s (320 k-points, spin-polarised, light settings) on 4 vCPUs (AMD EPYC), summing to 54 s.", "Our DFT code, r²SCAN single point, 4 runs (24 atoms, spin-polarised, light settings): from 5 s (192 k-points) to 29 s (256 k-points) on 16 vCPUs, summing to 62 s.", "Our DFT code, r²SCAN relaxation (12 atoms, 450 k-points, 6 steps): 5 s on 16 vCPUs (AMD EPYC).", "Our DFT code, r²SCAN single point with band energies (12 atoms, 450 k-points, bands at 237 k-points): 19 s on 16 vCPUs (Intel Xeon).", "Our DFT code, r²SCAN single point with density of states (12 atoms, 196 k-points, 1,568-point k-mesh for the density of states): 4 s on 16 vCPUs (AMD EPYC).", "Our DFT code, r²SCAN+SOC single point with density of states (12 atoms, 196 k-points, 1,568-point k-mesh for the density of states): 12 s on 16 vCPUs (AMD EPYC).", "Together these used 32 vCPU-minutes."]}}